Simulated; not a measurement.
{"formula": "Rb2PdI2Cl4", "space_group": "I4/mmm", "property": "refractive index and optical absorption", "method": {"name": "r²SCAN+rVV10 by independent particles, moved to HSE06's gap, without excitons, local fields, phonons or spin–orbit coupling", "program": "dft", "known_error": "In our tests on 54 crystals with direct gaps over 1.2 eV, it missed the refractive index measured below the gap by 3% on average, while Abbe numbers were about a quarter too high, and absorption near the edge was often only half the measured."}, "notes": ["If p, d or f levels of I form a band edge, spin–orbit coupling mixes them, which can brighten a weak or forbidden transition, though not one that parity forbids.", "The onsets share the error of HSE06's gap. We have no test on such crystals, and in our tests on nine compounds of Pd, Pt or Ir without moments, none an oxide, fluoride or chloride, HSE06 missed the measured gap by 0.3 eV on average, either way.", "Coordinates of k are in the reciprocal axes of the conventional cell.", "The remaining notes are on the crystal's structure and ground state.", "With spin–orbit coupling a gap in r²SCAN+rVV10 is usually too narrow, so it needn't be nearer the real one than the gap without."], "caution": "Some of these results are doubtful; see the notes after them.", "values": {"refractive_index_at_long_wavelengths": 2.68, "electronic_permittivity": 7.85, "refractive_index_at_589_nm": 2.23, "refractive_index_at_589_nm_by_polarisation": {"across c": 2.22, "along c": 2.24}, "birefringence_at_long_wavelengths": 1.73, "birefringence_at_589_nm": 0.012, "abbe_number": null, "onset_of_direct_absorption_at_1_per_μm_eV": 1.66, "onset_above_band_gap_eV": 0.32, "onset_of_direct_absorption_at_10_per_μm_eV": 1.71, "direct_absorption_at_589_nm_per_μm": 39, "efficiency_of_an_ideal_solar_cell_0.5_μm_thick_by_direct_absorption_percent": 23.3}, "structure": {"cell": {"a": 7.926, "c": 8.731}, "sites": [["Rb", "4d", 0, 0.5, 0.25], ["Pd", "2a", 0, 0, 0], ["I", "4e", 0, 0, 0.337], ["Cl", "8h", 0.2063, 0.2063, 0]], "relaxed_in": "r²SCAN+rVV10", "starting_structure": "a calculated one from the Open Quantum Materials Database"}, "ground_state": {"method": "r²SCAN+rVV10", "program": "dft", "energy_above_hull_meV_per_atom": 4, "magnetic_order": "none"}, "notes_on_the_results": {"notes": ["Every transition is moved up by 0.62 eV, which makes the least direct gap 1.57 eV, as in HSE06. The band gap in HSE06 is 1.34 eV, and without phonons nothing is absorbed between the two.", "The transition across r²SCAN+rVV10's least direct gap, at the zone-boundary point k = (0.5, 0.5, 0), is weak: its Kane energy 2|p|²/m is 0.05 eV, as a mean over polarisations (0.08 across c and 0.00 along c). The first transition at that point whose mean Kane energy is 1 eV or more lies 0.25 eV higher.", "The polarisations' onsets lie close together: their spread, from where one reaches 1 per μm to where all do, is 0.01 eV.", "Up to 9 eV, the mean ε₂, smoothed by 0.1 eV, has peaks of 26 at 1.8 eV, 6.8 at 3.3 eV, 3.7 at 5.6 eV and 4.9 at 8.9 eV.", "Light of 589 nm lies above the direct gap, so the index there is the real part of a complex one, which we haven't tested and which can change fast with the wavelength. The mean index doesn't rise from 656 nm to 486, where it is 3.10 and 2.01, so it has no Abbe number.", "The mean indices, the absorption, its onsets and the efficiency are from n and k averaged over the three principal polarisations, whose permittivities are the eigenvalues of the complex tensor. The electronic permittivity is the mean of those eigenvalues in the static limit, and so needn't be the mean index squared. At 589 nm the three polarisations have indices of 2.22, 2.22 and 2.24, and coefficients 4πk/λ of 1.9, 1.9 and 113 per μm. Where the polarisations differ much, a real film or powder can be far from their mean, depending on its grains' size and orientation. Strong transitions at lower photon energies push at least one polarisation's ε₁ near or below zero there. Local fields and those transitions' lifetimes would move and weaken that resonance, so the values at this wavelength are only rough.", "Sunlight (AM1.5G) offers 35.0 mA/cm² above the band gap of 1.34 eV, of which a film 500 nm thick on a mirror, with no reflection at its front, absorbs 24.4 by direct transitions. With only the radiative loss of a perfect absorber with that gap, a film's efficiency would be 23.3%.", "Spin–orbit coupling, which is left out, narrows the least direct gap by 0.13 eV, and may move the onsets by as much.", "The remaining notes are on the crystal's structure and ground state.", "In our tests on compounds of Rh, Ir, Pd, Pt or Au with oxygen or a halogen, so narrow a gap in r²SCAN+rVV10 was typically 45 to 65% narrower than HSE06's, which may itself be too wide."]}, "run_times": {"this_property": ["HSE06 single point with band energies (9 atoms, 75 k-points, bands at 4 k-points): 33 s on 16 vCPUs (Intel Xeon).", "r²SCAN+rVV10 single point with independent-particle optics (9 atoms, 5×5×5 k-mesh, 103 bands, k·p interpolation between the k-points): 40 s on 4 vCPUs (Intel Xeon).", "r²SCAN+rVV10 single point with independent-particle optics (9 atoms, 5×5×5 k-mesh, 1 k-point for the optics, 20 empty bands): 21 s on 4 vCPUs (Intel Xeon).", "Together these used 13 vCPU-minutes."]}}